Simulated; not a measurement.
{"formula": "Al2GeO4", "space_group": "Ama2", "property": "piezoelectric response", "method": {"name": "r²SCAN, from the Berry phases and stresses of strained cells, the Born charges and the vibrations at Γ, at 0 K", "program": "dft", "known_error": "In our tests of r²SCAN on three crystals like wurtzite, d₃₃ was 2 to 20% from the measured one, and a soft crystal's coefficients, or those whose electrons' and atoms' parts largely cancel, can be much further off."}, "notes": ["The coefficients are the independent ones of one domain, in Voigt's notation, with x along a and y in the plane of a and b. e is for a held strain, and d for a free crystal.", "The remaining notes are on the crystal's structure and ground state.", "The gap in r²SCAN is typically 20 to 30% too narrow, by our tests."], "caution": "Some of these results are doubtful; see the notes after them.", "values": {"largest_longitudinal_e_C_per_m2": 0.7, "largest_longitudinal_d_pC_per_N": 10.9, "largest_shear_d_pC_per_N": 18.9, "size_of_hydrostatic_d_pC_per_N": 10.5, "largest_longitudinal_g_mV_m_per_N": 176, "largest_thickness_coupling_k2_percent": 8.9, "largest_shear_thickness_coupling_k2_percent": 13.2, "largest_clamped_film_e31f_C_per_m2": 0.71, "largest_harvesting_figure_GPa": 6.8, "e_C_per_m2": {"e15": 0.04, "e24": 0.37, "e31": 0.4, "e32": 0.76, "e33": 0.48}, "d_pC_per_N": {"d15": 0.7, "d24": 18.9, "d31": 0.1, "d32": 8.3, "d33": 2.1}, "elastic_constants_GPa": {"C11": 136, "C12": 35.9, "C13": 43.4, "C22": 87.3, "C23": 15.8, "C33": 163, "C44": 19.4, "C55": 57.2, "C66": 25.1}}, "structure": {"cell": {"a": 8.102, "b": 9.571, "c": 4.963}, "sites": [["Al", "8c", 0.0522, 0.1677, 0], ["Ge", "4b", 0.25, 0.0825, 0.4914], ["O", "4a", 0, 0, 0.0708], ["O", "4b", 0.25, 0.1882, 0.1622], ["O", "8c", 0.0763, 0.2042, 0.6511]], "relaxed_in": "r²SCAN", "starting_structure": "a guess, made by putting other elements into another crystal's structure, and relaxing or resizing it with learned potentials"}, "ground_state": {"method": "r²SCAN", "program": "dft", "energy_above_hull_meV_per_atom": 139, "magnetic_order": "none"}, "notes_on_the_results": {"notes": ["The longitudinal e is largest in size along (x, y, z) = (0.00, 0.71, 0.70), at +0.70 C/m². Of that, +0.05 comes from the electrons with the atoms held, and +0.65 from the atoms' shifts, to which the vibration at 137 cm⁻¹ (68% Ge and 30% O, by kinetic energy) gives +0.52.", "A plate's most nearly longitudinal thickness vibration has a coupling k² of up to 8.9%, with the plate's normal along (x, y, z) = (0.00, 0.83, 0.55). Along it, the static permittivity with the cell held is 6.1, and the stiffness against stretching is 80 GPa. A shear thickness vibration's k² is up to 13.2%, with the normal along b. Its motion is along (x, y, z) = (0.00, 0.00, 1.00), with an e of 0.37 C/m² in size and a stiffness at zero field of 19.4 GPa. The static permittivity along that normal is 5.1.", "In a film that its substrate holds in the plane, the transverse coefficient e₃₁,f, which is the charge on its faces for a stretch in the plane, is up to 0.71 C/m² in size, with the film's normal along c. With that normal, e₃₁,f is +0.71 C/m² for a stretch along (x, y, z) = (0.00, 1.00, 0.00), against +0.28 for one across that. Of the +0.71, −0.18 comes from the electrons with the atoms held, and +0.89 from the atoms' shifts, to which the vibration at 137 cm⁻¹ (68% Ge and 30% O, by kinetic energy) gives +0.75. The harvesting figure e₃₁,f²/ε is up to 6.8 GPa, with the normal along c, where the film's relative permittivity is 8.5.", "In size, the largest longitudinal d is 10.9 pC/N, along (x, y, z) = (0.00, 0.80, 0.60). The largest voltage coefficient g of a plate with electrodes on its faces, which is d over the free crystal's permittivity, both along its normal, is 176 mV m/N, along (x, y, z) = (0.00, 0.84, 0.54). The largest shear coefficient of any cut is 18.9 pC/N in size, with the field along b, and the shear in a plane that contains the field. The hydrostatic coefficient, which is the polarisation that an equal pressure on all sides gives, is 10.5 pC/N in size. For a field along the polar axis, in whichever sense gives the larger result, the least of the three principal strain coefficients is 0.1 pC/N. That is no further from zero than its error of 0.8 pC/N, so its sign isn't settled."]}, "run_times": {"this_property": ["r²SCAN DFPT Γ-point phonons, permittivity and Born charges with their ground state (14 atoms, 48 k-points, further k-points of its own for the field's response): 27 s on 16 vCPUs (AMD EPYC).", "r²SCAN single point with Berry-phase polarisation, 7 runs (14 atoms, 75 k-points): 25 to 33 s each on 4 vCPUs (AMD EPYC), summing to 3.6 min.", "Together these used 22 vCPU-minutes."]}}